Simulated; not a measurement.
{"material": "amorphous Ta₀.₈Si₀.₂O₂.₀₆N₀.₂₃ on Si₃Ge", "family": "amorphous insulators on silicon, germanium and other cubic channels", "design": {"channel": "Si3Ge", "host": "Ta", "guest": "Si", "share": 0.2, "nitrogen": 0.1}, "what": "one periodic stack of amorphous Ta₀.₈Si₀.₂O₂.₀₆N₀.₂₃ and Si₃Ge(001), with two interfaces", "formula": "Ta28Ge24N10O85Si71", "method": "A stack is periodic, with two abrupt interfaces on Si₃Ge(001), and has no native oxide, interlayer, hydrogen or fixed charge. The insulator has just enough extra anions to take the electrons of the faces' cut bonds. The channel is an unstrained, ordered cell of eight atoms, and not a random alloy. The insulator was melted and quenched between the faces by the learned potential PET-MAD, with every mass set to 25 u, under restraints that keep the channel whole, its back bonds free of anions, the anions apart and the film unpolarised. Then r²SCAN relaxed it for up to about eight steps at one k-point, with the channel's inner planes held, and lined up the two sides by the potentials at their atoms. The insulator's edges are medians over 6 cells of the glass alone, which PET-MAD quenched and r²SCAN relaxed. They are from PBE0 with 1/ε∞ of exact exchange, in one snapshot of PET-MAD's zero-point and 300 K vibrations. The channel's edges are HSE06's at r²SCAN's lattice, with the valence edge raised as spin–orbit coupling raises r²SCAN's. The code is our DFT code, but for the channel's lattice and spin–orbit shift and the glass's ε∞, which are VASP's.", "check_against_measurements": {"summary": "This method failed its check, against internal photoemission from one group on 12 channels and photoemission from seven groups on silicon. Between channels, a change in the insulator's conduction edge over the channel's valence edge was 0.68 eV off (root mean square), where 0.5 was allowed and predicting no change gives 0.70. A change of insulator was 0.69 eV off for electrons, against 0.64, and 0.87 for holes, against 0.92. Without silica, both were about twice as far off as predicting no change. Against internal photoemission, the conduction edges of insulators other than silica lay 0.5 eV too low on silicon, on average, and 0.5 eV too high on germanium. Barriers for holes were 0.7 eV too high on average, and Al₂O₃'s and HfO₂'s on silicon 0.9 to 2.3 eV too high. Nine of the alloy channels weren't compared, SiGe among them. The channel's gap, which the barrier for electrons subtracts, is unchecked, as are the density, the permittivity and the bonds.", "properties": {}}, "caveats": ["The potential feels no long-range field, and it sets where the ions near the interface end up, and so the interface's dipole. Melting eight pairs again in r²SCAN moved their mean barriers by up to 0.7 eV, and the standard errors leave that out.", "A stack has a gap if r²SCAN gives it over 0.3 eV at its one k-point. The others are averaged in, and the mean is unsound if they are the majority.", "By our own rule, a cell is partly crystallised if its cations' strongest Bragg peak is over half a perfect crystal's. Glassy ones have 0.15 to 0.4 of it, and some lie between.", "The hybrid's gaps of these glasses can miss those of real films by about 2 eV either way. Silica's is 9.9 eV against a measured 8.9 (Afanas'ev and Stesmans, 2000)."], "against_photoemission": "This very pair wasn't compared. In the check's Ta₂O₅ on Si, the barrier for holes is 0.53 eV above one group's measured value. Nitrogen moves the valence edge, and this design may miss by another amount.", "this_stack": {"electron_barrier_ev": 0.569, "hole_barrier_ev": 3.709, "r2scan_gap_at_one_k_point_ev": 0.487}, "mean_of_all_stacks": {"electron_barrier_ev": 0.597, "hole_barrier_ev": 3.68, "percent_with_a_gap": 70.0}, "partly_crystallised": false, "strongest_bragg_peak_of_the_cations": 0.202, "mean_atom_of_the_channel_faces": {"bonds_to_insulator_anions": 2.0, "bonds_to_insulator_cations": 0.0, "bonds_along_the_face": 0.0, "share_with_under_four_bonds": 0.062}, "largest_force_left_ev_angstrom": 0.141, "quench_ps": 13.8, "structure_from_learned_potential": {"lattice_angstrom": [[10.99, 0.0, 0.0], [0.0, 10.99, 0.0], [0.0, 0.0, 32.259]], "sites_fractional": [["Si", 0.9747, 0.9898, 0.4303], ["Si", 0.2746, 0.2922, 0.4297], ["Si", 0.0067, 0.5295, 0.427], ["Si", 0.2249, 0.7167, 0.4268], ["Si", 0.5276, 0.0256, 0.4248], ["Si", 0.7328, 0.2285, 0.4313], ["Si", 0.4852, 0.4915, 0.4278], ["Si", 0.7736, 0.7817, 0.4218], ["Ge", 0.1198, 0.38, 0.3866], ["Si", 0.3769, 0.1385, 0.3877], ["Ge", 0.1238, 0.8783, 0.3891], ["Si", 0.3747, 0.6251, 0.3836], ["Ge", 0.626, 0.3728, 0.3874], ["Si", 0.8763, 0.131, 0.3857], ["Ge", 0.6229, 0.8797, 0.3814], ["Si", 0.8774, 0.635, 0.3819], ["Si", 0.0005, 0.2515, 0.3424], ["Ge", 0.2531, 0.0044, 0.3443], ["Si", 0.0048, 0.7562, 0.3407], ["Ge", 0.249, 0.5002, 0.3406], ["Si", 0.5014, 0.2519, 0.3417], ["Ge", 0.7553, 0.006, 0.3401], ["Si", 0.4978, 0.7496, 0.341], ["Ge", 0.7502, 0.5009, 0.3422], ["Si", 0.1236, 0.1264, 0.2981], ["Si", 0.3764, 0.3736, 0.2981], ["Si", 0.1236, 0.6264, 0.2981], ["Si", 0.3764, 0.8736, 0.2981], ["Si", 0.6236, 0.1264, 0.2981], ["Si", 0.8764, 0.3736, 0.2981], ["Si", 0.6236, 0.6264, 0.2981], ["Si", 0.8764, 0.8736, 0.2981], ["Si", 0.9986, 0.0014, 0.2564], ["Si", 0.2514, 0.2486, 0.2564], ["Si", 0.9986, 0.5014, 0.2564], ["Si", 0.2514, 0.7486, 0.2564], ["Si", 0.4986, 0.0014, 0.2564], ["Si", 0.7514, 0.2486, 0.2564], ["Si", 0.4986, 0.5014, 0.2564], ["Si", 0.7514, 0.7486, 0.2564], ["Ge", 0.1236, 0.3736, 0.2139], ["Si", 0.3764, 0.1264, 0.2139], ["Ge", 0.1236, 0.8736, 0.2139], ["Si", 0.3764, 0.6264, 0.2139], ["Ge", 0.6236, 0.3736, 0.2139], ["Si", 0.8764, 0.1264, 0.2139], ["Ge", 0.6236, 0.8736, 0.2139], ["Si", 0.8764, 0.6264, 0.2139], ["Si", 0.9986, 0.2486, 0.1703], ["Ge", 0.2514, 0.0014, 0.1703], ["Si", 0.9986, 0.7486, 0.1703], ["Ge", 0.2514, 0.5014, 0.1703], ["Si", 0.4986, 0.2486, 0.1703], ["Ge", 0.7514, 0.0014, 0.1703], ["Si", 0.4986, 0.7486, 0.1703], ["Ge", 0.7514, 0.5014, 0.1703], ["Si", 0.1236, 0.1264, 0.1278], ["Si", 0.3764, 0.3736, 0.1278], ["Si", 0.1236, 0.6264, 0.1278], ["Si", 0.3764, 0.8736, 0.1278], ["Si", 0.6236, 0.1264, 0.1278], ["Si", 0.8764, 0.3736, 0.1278], ["Si", 0.6236, 0.6264, 0.1278], ["Si", 0.8764, 0.8736, 0.1278], ["Si", 0.0005, 0.9976, 0.083], ["Si", 0.2538, 0.2428, 0.0861], ["Si", 0.9983, 0.4989, 0.0863], ["Si", 0.2505, 0.7484, 0.0847], ["Si", 0.4991, 0.9984, 0.0872], ["Si", 0.7566, 0.2478, 0.0875], ["Si", 0.5025, 0.4997, 0.0864], ["Si", 0.7524, 0.746, 0.0866], ["Ge", 0.1224, 0.3637, 0.0455], ["Si", 0.3821, 0.1222, 0.0435], ["Ge", 0.1182, 0.8617, 0.0375], ["Si", 0.384, 0.6261, 0.0444], ["Ge", 0.632, 0.3727, 0.0454], ["Si", 0.8777, 0.131, 0.043], ["Ge", 0.6217, 0.8695, 0.0459], ["Si", 0.8958, 0.645, 0.0449], ["Si", 0.0134, 0.2384, 0.9981], ["Ge", 0.2713, 0.9783, 0.998], ["Si", 0.0707, 0.7215, 0.98], ["Ge", 0.2417, 0.5051, 0.0059], ["Si", 0.5287, 0.2271, 0.0044], ["Ge", 0.7208, 0.0271, 0.0059], ["Si", 0.4877, 0.764, 0.0007], ["Ge", 0.7798, 0.4988, 0.0083], ["O", 0.5174, 0.114, 0.5541], ["Si", 0.6544, 0.2357, 0.8812], ["Ta", 0.2018, 0.412, 0.6568], ["O", 0.9779, 0.0557, 0.7061], ["O", 0.9898, 0.2915, 0.9499], ["O", 0.6388, 0.8823, 0.7697], ["O", 0.2753, 0.1381, 0.5548], ["O", 0.6335, 0.2283, 0.8301], ["O", 0.1177, 0.6212, 0.4405], ["O", 0.6742, 0.8849, 0.8883], ["O", 0.0457, 0.761, 0.7053], ["O", 0.7584, 0.3561, 0.8761], ["O", 0.2801, 0.4772, 0.9538], ["O", 0.8797, 0.3834, 0.7974], ["N", 0.1125, 0.2442, 0.778], ["O", 0.7608, 0.9369, 0.7023], ["N", 0.6225, 0.1325, 0.9818], ["O", 0.7222, 0.734, 0.4669], ["Si", 0.8866, 0.6912, 0.9123], ["O", 0.9478, 0.9004, 0.5465], ["Ta", 0.8276, 0.3407, 0.6821], ["O", 0.6491, 0.4126, 0.6827], ["O", 0.2925, 0.7486, 0.4707], ["O", 0.9519, 0.5633, 0.8962], ["Ta", 0.8, 0.8988, 0.5755], ["O", 0.4913, 0.9468, 0.4668], ["Si", 0.3871, 0.0623, 0.5727], ["Ta", 0.2676, 0.7757, 0.8122], ["Ta", 0.9123, 0.3992, 0.9084], ["O", 0.7159, 0.7658, 0.5547], ["O", 0.8692, 0.8851, 0.4368], ["N", 0.3714, 0.4127, 0.6583], ["O", 0.9924, 0.5967, 0.7626], ["Ta", 0.3626, 0.0204, 0.6806], ["Ta", 0.1769, 0.2902, 0.8348], ["O", 0.3863, 0.0579, 0.6233], ["O", 0.8196, 0.4475, 0.9584], ["Ta", 0.1642, 0.122, 0.5071], ["O", 0.648, 0.3375, 0.7614], ["O", 0.5017, 0.5525, 0.7271], ["O", 0.1694, 0.5904, 0.6446], ["Ta", 0.2719, 0.8368, 0.9081], ["O", 0.1036, 0.5911, 0.9992], ["N", 0.3933, 0.8618, 0.7905], ["O", 0.152, 0.1425, 0.8631], ["Ta", 0.1012, 0.1663, 0.7245], ["O", 0.1291, 0.4526, 0.8084], ["O", 0.5775, 0.2653, 0.6138], ["Ta", 0.3809, 0.3643, 0.9254], ["O", 0.7443, 0.6578, 0.9103], ["O", 0.707, 0.0331, 0.6144], ["O", 0.2999, 0.4063, 0.8657], ["O", 0.5628, 0.7138, 0.9611], ["Ta", 0.6771, 0.152, 0.573], ["O", 0.131, 0.3429, 0.6089], ["Si", 0.0037, 0.7404, 0.7543], ["O", 0.5292, 0.2717, 0.9021], ["O", 0.4387, 0.8338, 0.9043], ["Ta", 0.593, 0.7437, 0.9016], ["O", 0.8787, 0.8943, 0.6289], ["Ta", 0.0244, 0.4245, 0.7647], ["O", 0.1066, 0.13, 0.9847], ["Ta", 0.4826, 0.2497, 0.791], ["O", 0.4714, 0.5143, 0.9065], ["O", 0.7983, 0.9475, 0.9627], ["O", 0.4488, 0.3233, 0.9775], ["Ta", 0.5131, 0.312, 0.6629], ["O", 0.4562, 0.1717, 0.6898], ["O", 0.3924, 0.3496, 0.7523], ["Ta", 0.9798, 0.2772, 0.5863], ["O", 0.895, 0.3875, 0.6341], ["O", 0.9743, 0.0554, 0.9108], ["O", 0.7378, 0.123, 0.8946], ["O", 0.3297, 0.5916, 0.7927], ["Ta", 0.8236, 0.9721, 0.9079], ["O", 0.3794, 0.3945, 0.4419], ["Ta", 0.6744, 0.545, 0.731], ["O", 0.9367, 0.7145, 0.9591], ["O", 0.7903, 0.2813, 0.5657], ["O", 0.8762, 0.8116, 0.7615], ["O", 0.3786, 0.9214, 0.5573], ["O", 0.2568, 0.2454, 0.9267], ["O", 0.5467, 0.6654, 0.8516], ["O", 0.1201, 0.7887, 0.7807], ["O", 0.0306, 0.3396, 0.8721], ["Ta", 0.3403, 0.5131, 0.7415], ["O", 0.976, 0.4033, 0.5453], ["Si", 0.931, 0.0389, 0.5236], ["O", 0.5473, 0.5584, 0.468], ["O", 0.9269, 0.4995, 0.4687], ["Si", 0.7463, 0.8388, 0.7382], ["N", 0.2377, 0.9875, 0.9386], ["O", 0.254, 0.9808, 0.4898], ["O", 0.3004, 0.6762, 0.8636], ["Ta", 0.8514, 0.0384, 0.664], ["O", 0.4701, 0.9302, 0.713], ["N", 0.019, 0.1477, 0.5481], ["O", 0.9345, 0.1512, 0.6286], ["O", 0.1767, 0.2553, 0.6827], ["O", 0.7033, 0.5577, 0.7892], ["Si", 0.5013, 0.9376, 0.764], ["Ta", 0.135, 0.1211, 0.9228], ["O", 0.3461, 0.2252, 0.8213], ["O", 0.9066, 0.8221, 0.8896], ["Ta", 0.8387, 0.4094, 0.5094], ["Ta", 0.633, 0.6592, 0.508], ["O", 0.6311, 0.1208, 0.4407], ["O", 0.2107, 0.8832, 0.8561], ["O", 0.5197, 0.4236, 0.8222], ["N", 0.0074, 0.0419, 0.4782], ["O", 0.5039, 0.0865, 0.7734], ["O", 0.8334, 0.4836, 0.7182], ["O", 0.7544, 0.1848, 0.6817], ["O", 0.2995, 0.6748, 0.7144], ["O", 0.1667, 0.7415, 0.9413], ["O", 0.2637, 0.8754, 0.6598], ["O", 0.3761, 0.8509, 0.9858], ["Ta", 0.7137, 0.3958, 0.8105], ["Ta", 0.1908, 0.7306, 0.6769], ["O", 0.2392, 0.0557, 0.7193], ["O", 0.7035, 0.7069, 0.7183], ["N", 0.7828, 0.2855, 0.4761], ["O", 0.1755, 0.4649, 0.7199], ["O", 0.4883, 0.7366, 0.5221], ["N", 0.2065, 0.2447, 0.4726], ["Ta", 0.4185, 0.5422, 0.8527], ["Ta", 0.3801, 0.8676, 0.5008], ["O", 0.9682, 0.3029, 0.717], ["O", 0.7151, 0.5195, 0.5289], ["N", 0.7762, 0.0439, 0.537]]}, "structure_after_r2scan": {"lattice_angstrom": [[10.99, 0.0, 0.0], [0.0, 10.99, 0.0], [0.0, 0.0, 32.259]], "sites_fractional": [["Si", 0.9729, 0.9876, 0.4284], ["Si", 0.2754, 0.2891, 0.4279], ["Si", 0.0141, 0.5322, 0.4213], ["Si", 0.2292, 0.7189, 0.4234], ["Si", 0.5302, 0.0292, 0.4236], ["Si", 0.7351, 0.2305, 0.4305], ["Si", 0.482, 0.4898, 0.4262], ["Si", 0.7735, 0.7803, 0.4197], ["Ge", 0.1227, 0.3768, 0.3849], ["Si", 0.3786, 0.1383, 0.3871], ["Ge", 0.1254, 0.8806, 0.3883], ["Si", 0.3773, 0.6254, 0.3822], ["Ge", 0.6266, 0.374, 0.3874], ["Si", 0.8768, 0.1322, 0.3856], ["Ge", 0.6217, 0.88, 0.3812], ["Si", 0.877, 0.6358, 0.3798], ["Si", 0.0003, 0.2505, 0.3413], ["Ge", 0.2548, 0.0056, 0.3432], ["Si", 0.0059, 0.7577, 0.3399], ["Ge", 0.2501, 0.5007, 0.3395], ["Si", 0.5026, 0.2525, 0.3412], ["Ge", 0.756, 0.0064, 0.3397], ["Si", 0.4989, 0.7502, 0.3399], ["Ge", 0.7501, 0.5006, 0.3412], ["Si", 0.1236, 0.1264, 0.2981], ["Si", 0.3764, 0.3736, 0.2981], ["Si", 0.1236, 0.6264, 0.2981], ["Si", 0.3764, 0.8736, 0.2981], ["Si", 0.6236, 0.1264, 0.2981], ["Si", 0.8764, 0.3736, 0.2981], ["Si", 0.6236, 0.6264, 0.2981], ["Si", 0.8764, 0.8736, 0.2981], ["Si", 0.9986, 0.0014, 0.2564], ["Si", 0.2514, 0.2486, 0.2564], ["Si", 0.9986, 0.5014, 0.2564], ["Si", 0.2514, 0.7486, 0.2564], ["Si", 0.4986, 0.0014, 0.2564], ["Si", 0.7514, 0.2486, 0.2564], ["Si", 0.4986, 0.5014, 0.2564], ["Si", 0.7514, 0.7486, 0.2564], ["Ge", 0.1236, 0.3736, 0.2139], ["Si", 0.3764, 0.1264, 0.2139], ["Ge", 0.1236, 0.8736, 0.2139], ["Si", 0.3764, 0.6264, 0.2139], ["Ge", 0.6236, 0.3736, 0.2139], ["Si", 0.8764, 0.1264, 0.2139], ["Ge", 0.6236, 0.8736, 0.2139], ["Si", 0.8764, 0.6264, 0.2139], ["Si", 0.9986, 0.2486, 0.1703], ["Ge", 0.2514, 0.0014, 0.1703], ["Si", 0.9986, 0.7486, 0.1703], ["Ge", 0.2514, 0.5014, 0.1703], ["Si", 0.4986, 0.2486, 0.1703], ["Ge", 0.7514, 0.0014, 0.1703], ["Si", 0.4986, 0.7486, 0.1703], ["Ge", 0.7514, 0.5014, 0.1703], ["Si", 0.1236, 0.1264, 0.1278], ["Si", 0.3764, 0.3736, 0.1278], ["Si", 0.1236, 0.6264, 0.1278], ["Si", 0.3764, 0.8736, 0.1278], ["Si", 0.6236, 0.1264, 0.1278], ["Si", 0.8764, 0.3736, 0.1278], ["Si", 0.6236, 0.6264, 0.1278], ["Si", 0.8764, 0.8736, 0.1278], ["Si", 0.9995, 0.9972, 0.0838], ["Si", 0.2534, 0.2455, 0.0865], ["Si", 0.9981, 0.5, 0.086], ["Si", 0.2488, 0.7515, 0.0845], ["Si", 0.4983, 0.9983, 0.0861], ["Si", 0.7541, 0.2502, 0.0876], ["Si", 0.5009, 0.5015, 0.0861], ["Si", 0.7493, 0.7474, 0.0858], ["Ge", 0.1257, 0.3695, 0.0445], ["Si", 0.3842, 0.1306, 0.0436], ["Ge", 0.1169, 0.8658, 0.037], ["Si", 0.382, 0.6305, 0.0438], ["Ge", 0.6271, 0.3726, 0.0443], ["Si", 0.8739, 0.1291, 0.044], ["Ge", 0.6196, 0.8703, 0.0425], ["Si", 0.896, 0.6475, 0.0443], ["Si", 0.0123, 0.2364, 0.0021], ["Ge", 0.2393, 0.0212, 0.0009], ["Si", 0.0518, 0.7221, 0.9829], ["Ge", 0.2424, 0.5128, 0.0041], ["Si", 0.5314, 0.226, 0.0019], ["Ge", 0.7216, 0.0292, 0.0041], ["Si", 0.4832, 0.763, 0.9976], ["Ge", 0.7835, 0.4936, 0.0103], ["O", 0.5107, 0.1091, 0.5562], ["Si", 0.6567, 0.2288, 0.8791], ["Ta", 0.1885, 0.4054, 0.6538], ["O", 0.9785, 0.0465, 0.7075], ["O", 0.9936, 0.274, 0.9513], ["O", 0.6333, 0.8686, 0.7695], ["O", 0.269, 0.1373, 0.5527], ["O", 0.6473, 0.2231, 0.8272], ["O", 0.1238, 0.6217, 0.4364], ["O", 0.6679, 0.8714, 0.8932], ["O", 0.0482, 0.7632, 0.7087], ["O", 0.7641, 0.3479, 0.8767], ["O", 0.2994, 0.4954, 0.9528], ["O", 0.8904, 0.3866, 0.7992], ["N", 0.1257, 0.2432, 0.7771], ["O", 0.7614, 0.9323, 0.7039], ["N", 0.6254, 0.1326, 0.9781], ["O", 0.7218, 0.7308, 0.465], ["Si", 0.8793, 0.6812, 0.9102], ["O", 0.9444, 0.8966, 0.5448], ["Ta", 0.8306, 0.3342, 0.6851], ["O", 0.654, 0.4026, 0.6825], ["O", 0.2946, 0.749, 0.4679], ["O", 0.9508, 0.5535, 0.8948], ["Ta", 0.8005, 0.8902, 0.5761], ["O", 0.49, 0.9511, 0.4655], ["Si", 0.3777, 0.0581, 0.5716], ["Ta", 0.2543, 0.812, 0.8189], ["Ta", 0.9146, 0.3919, 0.9097], ["O", 0.7153, 0.7601, 0.5544], ["O", 0.8688, 0.8826, 0.4352], ["N", 0.3601, 0.4053, 0.6615], ["O", 0.0049, 0.5964, 0.7638], ["Ta", 0.3604, 0.0062, 0.679], ["Ta", 0.1947, 0.2864, 0.833], ["O", 0.3697, 0.0486, 0.6218], ["O", 0.8345, 0.4358, 0.9611], ["Ta", 0.1609, 0.1181, 0.5045], ["O", 0.6752, 0.3309, 0.7594], ["O", 0.5088, 0.5565, 0.7193], ["O", 0.1599, 0.583, 0.645], ["Ta", 0.2777, 0.8575, 0.9246], ["O", 0.1016, 0.5863, 0.992], ["N", 0.3855, 0.8784, 0.7918], ["O", 0.1777, 0.1406, 0.8627], ["Ta", 0.0989, 0.1616, 0.7242], ["O", 0.1221, 0.4453, 0.8145], ["O", 0.5662, 0.2603, 0.6169], ["Ta", 0.3861, 0.3749, 0.9232], ["O", 0.7395, 0.6394, 0.9053], ["O", 0.7032, 0.0188, 0.6158], ["O", 0.3115, 0.3985, 0.8629], ["O", 0.5635, 0.7057, 0.9599], ["Ta", 0.6721, 0.1409, 0.5763], ["O", 0.1335, 0.3369, 0.6043], ["Si", 0.0045, 0.7425, 0.7573], ["O", 0.5304, 0.2717, 0.8973], ["O", 0.424, 0.7997, 0.8995], ["Ta", 0.5841, 0.7279, 0.8998], ["O", 0.8789, 0.8833, 0.6297], ["Ta", 0.0357, 0.4241, 0.7666], ["O", 0.1093, 0.1299, 0.9876], ["Ta", 0.5033, 0.246, 0.7848], ["O", 0.4727, 0.5206, 0.8993], ["O", 0.8085, 0.9514, 0.9614], ["O", 0.4573, 0.3224, 0.9729], ["Ta", 0.5081, 0.3045, 0.6669], ["O", 0.4615, 0.1503, 0.6856], ["O", 0.4425, 0.3296, 0.7362], ["Ta", 0.9754, 0.264, 0.5866], ["O", 0.9194, 0.3747, 0.6404], ["O", 0.9772, 0.0533, 0.9068], ["O", 0.734, 0.111, 0.8918], ["O", 0.3462, 0.5033, 0.7846], ["Ta", 0.8253, 0.9646, 0.9063], ["O", 0.3777, 0.3926, 0.4412], ["Ta", 0.6797, 0.5412, 0.7296], ["O", 0.9238, 0.7072, 0.9572], ["O", 0.7897, 0.2641, 0.5779], ["O", 0.8717, 0.8042, 0.7636], ["O", 0.3676, 0.9187, 0.5548], ["O", 0.2477, 0.2698, 0.9279], ["O", 0.5479, 0.661, 0.8442], ["O", 0.1076, 0.8049, 0.786], ["O", 0.0391, 0.3174, 0.8781], ["Ta", 0.3523, 0.4906, 0.7295], ["O", 0.9624, 0.3936, 0.5461], ["Si", 0.9252, 0.0348, 0.5224], ["O", 0.5442, 0.5561, 0.4668], ["O", 0.9382, 0.5022, 0.4642], ["Si", 0.7443, 0.8312, 0.7389], ["N", 0.2413, 0.0216, 0.9413], ["O", 0.2511, 0.9814, 0.4853], ["O", 0.2964, 0.6586, 0.8386], ["Ta", 0.8551, 0.0279, 0.6647], ["O", 0.4665, 0.9178, 0.7128], ["N", 0.0139, 0.1424, 0.5471], ["O", 0.9453, 0.1318, 0.6285], ["O", 0.1546, 0.2491, 0.6792], ["O", 0.7078, 0.5536, 0.7872], ["Si", 0.4997, 0.9326, 0.7634], ["Ta", 0.1236, 0.1487, 0.9204], ["O", 0.3564, 0.2334, 0.8103], ["O", 0.9004, 0.8115, 0.8869], ["Ta", 0.8473, 0.4192, 0.504], ["Ta", 0.6317, 0.6572, 0.5058], ["O", 0.6329, 0.1238, 0.4404], ["O", 0.2175, 0.89, 0.8686], ["O", 0.5356, 0.414, 0.8181], ["N", 0.0013, 0.041, 0.4769], ["O", 0.5203, 0.0819, 0.7696], ["O", 0.8396, 0.4877, 0.7156], ["O", 0.7616, 0.1762, 0.6801], ["O", 0.295, 0.6619, 0.7165], ["O", 0.1466, 0.7669, 0.9448], ["O", 0.2651, 0.8584, 0.6598], ["O", 0.3725, 0.8453, 0.9781], ["Ta", 0.7245, 0.3932, 0.8105], ["Ta", 0.1873, 0.7199, 0.6789], ["O", 0.2378, 0.0539, 0.716], ["O", 0.7088, 0.7023, 0.7159], ["N", 0.7871, 0.2873, 0.4759], ["O", 0.1708, 0.4513, 0.7186], ["O", 0.4904, 0.7409, 0.5195], ["N", 0.2015, 0.2411, 0.4701], ["Ta", 0.4266, 0.5388, 0.8423], ["Ta", 0.3787, 0.8684, 0.4983], ["O", 0.9604, 0.2933, 0.724], ["O", 0.719, 0.5187, 0.5257], ["N", 0.7727, 0.0406, 0.5387]]}, "definitions": "The barrier for holes is the channel's valence edge less the insulator's, and that for electrons is the insulator's conduction edge less the channel's. By our own rule, the glass's valence edge passes over one filled level for every 20 anions, which in oxides usually puts it 0.2 to 0.7 eV under the highest, and with nitrogen can put it further. Its conduction edge passes over up to as many empty levels that are spread over fewer than ten atoms.", "run_times": ["r²SCAN and HSE06 on the channel's crystal in our DFT code (8 atoms): 120 s on 16 vCPUs (Intel Xeon).", "melt, quench and vibrations of the glass with PET-MAD, 6 runs (102 atoms): 837 to 2,651 s each on 4 vCPUs (AMD EPYC, Intel Xeon).", "r²SCAN relaxation of the glass in our DFT code, 6 runs (102 atoms): 192 to 663 s each on 16 vCPUs (AMD EPYC, Intel Xeon).", "levels of the glass in our DFT code, once with HSE06 and twice with dielectric-dependent PBE0, 6 runs (102 atoms): 224 to 734 s each on 16 vCPUs (AMD EPYC, Intel Xeon).", "melt and quench of the insulator on the channel with PET-MAD, 10 runs (218 atoms): 1,091 to 1,811 s each on 16 vCPUs (AMD EPYC).", "r²SCAN relaxation of the stack in our DFT code, 10 runs (218 atoms): 218 to 512 s each on 16 vCPUs (AMD EPYC, Intel Xeon)."]}